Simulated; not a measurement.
{"fragment": "Al(CH3CH(CH2)CH3)Cl2", "formula": "AlC4H9Cl2", "abbreviations": {"CH3CH(CH2)CH3": "isobutyl, C4H9"}, "face": "Ni₂Al₃(10-11)", "about": "Part of a network of reactions for the thermal atomic layer deposition of Ni2Al3 on itself. The slab was cut from the crystal at rev-vdW-DF2's lattice (a = 4.023, c = 4.895 Å), and is 8.5 Å thick, with its lowest 56% of atoms held and Al outermost. In rev-vdW-DF2 it had the lowest surface energy of 27 endings of 9 low-index faces that aren't polar, each in its smallest cell, at chemical potentials midway between those of the film's equilibria with its two neighbouring solids. In rev-vdW-DF2's tests of this slab with Cl, CO and an adatom, a finer k-mesh than the energies' moved an energy of adsorption by up to 0.01 eV (0.9%), a wider cell (where the site was the same) by 0.01 eV (0.9%), and more held layers by 0.04 eV (2.9%), where the percentages are of those energies' mean size.", "method": "Plane-wave PAW DFT. rev-vdW-DF2 made the structures and vibrations, from starts that learned potentials proposed, and r²SCAN+rVV10, optB88-vdW and RPBE are single points on those structures. optB88-vdW is close kin to rev-vdW-DF2, so their agreement shows little, and RPBE has no dispersion, so it binds large fragments too weakly. A star marks what is adsorbed. Each fragment is alone in its cell on a clean face, where a film that grows is crowded and rough. Energies are electronic, with no zero-point energy unless they say so. The slab is Al60Ni30, with its lowest 50 atoms held, in a cell of 1.21 nm² by 27.5 Å, with a dipole correction. Its k-mesh is 2×2 shifted for structures and 3×3 for energies, which are extrapolated from a Gaussian smearing of 0.2 eV. Each energy had a search for lower electronic states. rev-vdW-DF2's also tested for a magnet, and the other methods have spin only where it found one. Free molecules and solids were relaxed in rev-vdW-DF2 too, in cells and meshes of their own, and each method has one cutoff for them and the slab. Atoms count as bonded within 1.22 times the sum of their covalent radii plus 0.1 Å, and hollows of different stacking aren't told apart. Wavenumbers are with the slab held still, so by the reduced mass the stretch of a bond to one of its atoms is too low, by up to about half where that atom is much the lighter.", "search": "The learned potential PET-MAD relaxed 112 starts, which were made by docking it at random sites. It then tried 96 changes to the lowest. Another learned potential relaxed 144 more starts. DFT relaxed 5 of the proposed structures.", "known_errors": ["Against 9 binding energies of H, O and small molecules on Ru, Rh and Ir, derived from measurements, the mean absolute error was 0.33 eV (29% of the mean size) in rev-vdW-DF2, 0.49 (43%) in r²SCAN+rVV10, 0.33 (29%) in optB88-vdW and 0.29 (25%) in RPBE. In rev-vdW-DF2, all of them were too strong. RPBE's error is mostly that of NH₃ and two alkanes, which it binds too weakly or not at all. In rev-vdW-DF2, 7 differences between them of over 0.2 eV (0.61 on average) were 25% off, and 100% had the right sign. So rev-vdW-DF2 missed our pass mark (0.2 eV and 25%, with differences under 50% off and 85% right in sign). Trends between faces are barely tested. No measured case had a halogen, a precursor or a large ligand, or was on Mo or a compound.", "In all 26 whole reactions that were checked against tabulated enthalpies (of metal halides, carbonyls and RuO₄), all four methods put the way from the gaseous precursor to the film too far uphill, by a mean 1.6 to 1.9 eV a molecule (47% to 57% of the mean size). Their spread doesn't show this error, and how it's shared among the steps is unknown.", "A random 75 early fragments were searched again, about three times as hard and from another seed. In rev-vdW-DF2 that found a state over 0.1 eV lower (3% of a mean formation energy) in 6 of them, by at most 0.8 eV. The larger ones among them had had about 50 to 65 starts on PET-MAD, where later ones have 112."], "first_starts_that_became_something_else_on_PET-MAD": {"Al(CH3CH(CH2)CH3)Cl* + Cl*": 9, "AlCl2* + CH3CH(CH2)CH3*": 1}, "adsorption_energy_eV": {"reaction": "Al(CH3CH(CH2)CH3)Cl2(g) → Al(CH3CH(CH2)CH3)Cl2*", "rev-vdW-DF2": -2.5, "r²SCAN+rVV10": -2.6, "optB88-vdW": -2.63, "RPBE": -1.48, "range": "1.15 eV, 50% of their mean size (0.13 eV without RPBE)", "signs": "agree"}, "formation_energy_eV": {"reaction": "Al(solid) + 4 CH4(g) + 2 HCl(g) → Al(CH3CH(CH2)CH3)Cl2* + 4.5 H2(g)", "rev-vdW-DF2": -2.12, "r²SCAN+rVV10": -1.96, "optB88-vdW": -2.5, "RPBE": -0.42, "range": "2.08 eV, 119% of their mean size (0.54 eV without RPBE)", "signs": "agree"}, "desorption": {"about": "Whole, by detailed balance with an ideal gas, assuming that every collision sticks with no barrier, on 15 sites a nm². It may react sooner. The adsorbate's atoms vibrate harmonically on a rigid slab, with imaginary modes and those under 50 cm⁻¹ raised to that, which understates the entropy of what is loosely bound.", "°C": [200, 300, 400], "rev-vdW-DF2_zero_point_change_on_adsorbing_eV": 0.0, "free_energy_of_adsorption_at_10_Pa_eV": {"rev-vdW-DF2": [-1.1, -0.81, -0.54], "r²SCAN+rVV10": [-1.2, -0.91, -0.63], "optB88-vdW": [-1.22, -0.94, -0.66], "RPBE": [-0.07, 0.21, 0.49]}, "log10_rate_constant_per_s": {"rev-vdW-DF2": [-7.9, -3.4, -0.3], "r²SCAN+rVV10": [-8.9, -4.3, -1.0], "optB88-vdW": [-9.2, -4.5, -1.2], "RPBE": [3.0, 5.6, 7.4], "range": [12.2, 10.1, 8.6], "range_without_RPBE": [1.3, 1.1, 0.9]}}, "in_rev-vdW-DF2": {"bonded": "Al to 1 Al; Cl to 1 Al (×2)", "bonds_to_the_slab_Å": {"Al1–Al(s)": [2.54], "Cl15–Al(s)": [2.39], "Cl16–Al(s)": [2.38]}, "own_bonds_Å": {"Al1–C2": 1.98, "C2–C5": 1.54, "C5–C7": 1.53, "C5–C11": 1.53, "Al1–Cl15": 2.37, "Al1–Cl16": 2.38}, "bader_charge_e": -1.28, "bader_charges_e": {"Al1": 1.22, "C2": -0.66, "C5": 0.09, "C7": 0.01, "C11": 0.01, "Cl15": -0.89, "Cl16": -0.89}, "work_function_eV": {"clean": 3.87, "with_it": 4.03}, "largest_move_of_a_slab_atom_Å": 0.29, "wavenumbers_cm-1": "21 53 60 63 71 86 100 133 161 182 185 216 241 272 283 294 344 365 478 604 655 789 895 939 945 996 1005 1157 1159 1181 1289 1313 1342 1360 1391 1424 1434 1440 1450 2873 2887 2901 2910 2949 2963 2969 2994 3000", "poses_and_their_eV_above_it_on_the_structures_mesh": [["Al to 1 Al; Cl to 1 Al (×2)", 0.0], ["Al to 1 Al; Cl to 1 Al (×2)", 0.03], ["Al to 1 Al; Cl to 1 Al (×2)", 0.19]], "structure_Å": "Al1 0.00 0.00 2.57; C2 0.37 0.67 4.40; H3 -0.49 1.29 4.71; H4 0.37 -0.21 5.07; C5 1.68 1.46 4.58; H6 1.81 1.67 5.67; C7 1.62 2.82 3.87; H8 1.50 2.67 2.78; H9 2.53 3.40 4.03; H10 0.76 3.42 4.21; C11 2.90 0.66 4.12; H12 2.85 0.47 3.03; H13 2.96 -0.31 4.63; H14 3.84 1.21 4.31; Cl15 -2.34 -0.33 2.53; Cl16 0.84 -2.22 2.53; Al(s) 0.31 0.51 0.10; Al(s) -2.56 -0.46 0.16; Al(s) 0.82 -2.48 0.16"}, "run_times": ["a search for a fragment's poses with the learned potential PET-MAD (106 atoms): 1,016 s on 16 vCPUs (AMD EPYC).", "relaxations with a learned potential, and not DFT (106 atoms): 35 s on one shared H100.", "rev-vdW-DF2 relaxation of a slab, 6 runs (90 to 106 atoms): 31 to 769 s each on 16 vCPUs (AMD EPYC, Intel Xeon).", "rev-vdW-DF2 single point on a slab, with a search for lower electronic states, 3 runs (90 to 106 atoms): 22 to 587 s each on 16 vCPUs (AMD EPYC, Intel Xeon).", "r²SCAN+rVV10 single point on a slab, with a search for lower electronic states, 2 runs (90 to 106 atoms): 209 to 514 s each on 16 vCPUs (Intel Xeon).", "optB88-vdW single point on a slab, with a search for lower electronic states, 2 runs (90 to 106 atoms): 55 to 123 s each on 16 vCPUs (AMD EPYC, Intel Xeon).", "RPBE single point on a slab, with a search for lower electronic states, 2 runs (90 to 106 atoms): 185 to 205 s each on 16 vCPUs (Intel Xeon).", "rev-vdW-DF2 force constants of an adsorbate by finite differences in the DFT code, 3 runs (106 atoms): 581 to 1,323 s each on 16 vCPUs (AMD EPYC, Intel Xeon)."]}